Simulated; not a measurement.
{"formula": "TlPdPaS3", "space_group": "Cmcm", "property": "spin–orbit splittings at the band edges", "method": {"name": "r²SCAN with spin–orbit coupling", "program": "dft", "known_error": "In our tests on 11 semiconductors with no atom heavier than tellurium, r²SCAN's split-off energies were typically 5% under the measured ones (in Carrier and Wei, arXiv:cond-mat/0403409), while its gaps are usually too narrow, and its spin splittings have had only one test against measurement (Sakano et al., arXiv:1205.3005)."}, "notes": ["The bands, and so the gap, were made self-consistent with spin–orbit coupling, with no atom moved.", "The crystal has an inversion, which with time reversal keeps every level twofold, so no band's spins are split.", "Coordinates of k are in the reciprocal axes of the conventional cell.", "The remaining notes are on the crystal's structure and ground state.", "Few compounds of Pa have been made, so a missing competing phase is likelier than usual.", "Without spin–orbit coupling, a narrow gap in r²SCAN+rVV10 of a compound of Sb, Te, Hg or Tl can be too wide as well as too narrow.", "With spin–orbit coupling a gap in r²SCAN+rVV10 is usually too narrow, so it needn't be nearer the real one than the gap without."], "values": {"r²SCAN_gap_without_the_coupling_eV": 0.67, "r²SCAN_gap_with_the_coupling_eV": 0.48, "valence_top_at": "Γ", "conduction_bottom_at": "zone-boundary point k = (0.5, 0.5, 0)", "valence_spin_splitting_meV": 0, "valence_spin_splitting_coefficient_α_eV_Å": 0, "conduction_spin_splitting_meV": 0, "conduction_spin_splitting_coefficient_α_eV_Å": 0}, "structure": {"cell": {"a": 3.99, "b": 13.522, "c": 10.253}, "sites": [["Tl", "4c", 0, 0.2521, 0.25], ["Pd", "4c", 0, 0.5555, 0.25], ["Pa", "4a", 0, 0, 0], ["S", "4c", 0, 0.9444, 0.25], ["S", "8f", 0, 0.37, 0.536]], "relaxed_in": "r²SCAN+rVV10", "starting_structure": "a calculated one from the Alexandria database"}, "ground_state": {"method": "r²SCAN+rVV10", "program": "dft", "energy_above_hull_meV_per_atom": 0, "magnetic_order": "none"}, "notes_on_the_results": {"notes": ["Without the coupling, neither edge is a threefold level that lies clear of the other bands, so no split-off energy is given."]}, "run_times": {"this_property": ["r²SCAN single point, 2 runs (12 atoms): 15 s (48 k-points) and 27 s (144 k-points) on 4 vCPUs (Intel Xeon).", "r²SCAN single point with band energies (12 atoms, 96 k-points, bands at 99 k-points): 16 s on 16 vCPUs (Intel Xeon).", "r²SCAN single point with band energies (12 atoms, 96 k-points, bands at 18 k-points): 30 s on 4 vCPUs (Intel Xeon).", "r²SCAN+SOC single point with band energies (12 atoms, 81 k-points, with a search for the band edges over many further k-points): 38 s on 16 vCPUs (Intel Xeon).", "Together these used 19 vCPU-minutes."]}}